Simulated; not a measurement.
{"formula": "FeGeSe", "space_group": "P2_1/c", "property": "Seebeck coefficient against doping and temperature", "of": {"carriers": "electrons"}, "method": {"name": "Boltzmann equation at a constant relaxation time, on HSE06's bands with spin–orbit coupling, as our own script fitted them to its levels and r²SCAN's", "program": "The DFT code and BoltzTraP2 26.3.1", "known_error": "In our tests on 16 doped crystals with gaps under 1 eV in r²SCAN, it missed 66 measured coefficients by 20 μV/K in the median, and nine in ten by under 70."}, "notes": ["BoltzTraP2 interpolated the bands from 583 k-points that symmetry leaves distinct, and misses further points near the edges by about 1 meV.", "Each mass is that of one parabolic band with as many electrons and the same conductivity or Seebeck coefficient.", "The values without an axis are for grains of all orientations side by side. In so low a symmetry the axes are the conductivity's principal ones, which are found anew at each doping and temperature.", "While one sign of carrier conducts, the coefficient depends on how the relaxation time changes with energy, and not on its length. The second set of values has scattering in proportion to the density of states, which in doped crystals missed measurements by more, nearly always falling short, and sometimes had the wrong sign.", "The highest power factor is sought among the dopings of 10¹⁷ to 10²¹ per cm³ that give the coefficient the carriers' own sign, and leave the Fermi level within 0.5 eV of the gap.", "Doping only moves the Fermi level in the static crystal's bands, which is crude at 10²¹ per cm³. Phonon drag and polarons are left out, and whether the crystal can be so doped or so heated isn't calculated."], "caution": "Some of these results are doubtful; see the notes after them.", "values": {"seebeck_coefficient_microvolt_per_K": null}, "structure": {"cell": {"a": 5.797, "b": 6.03, "c": 6.027, "beta": 118.43}, "sites": [["Fe", "4e", 0.2403, 0.005, 0.4981], ["Ge", "4e", 0.3467, 0.6571, 0.6946], ["Se", "4e", 0.1599, 0.1252, 0.8251]], "relaxed_in": "r²SCAN", "starting_structure": "a calculated one from the Alexandria database"}, "ground_state": {"method": "r²SCAN", "program": "dft", "energy_above_hull_meV_per_atom": 215, "magnetic_order": "none"}, "notes_on_the_results": {"notes": ["The fit to HSE06's levels misses by more than our check allows. So the figures are only a guide, and aren't counted as this crystal's values.", "The bands are r²SCAN's, corrected by a fit to HSE06's own levels at 64 k-points. Near the edges the fit misses a point that is left out of it by about 56 meV, on average.", "The bands have a gap of 1.32 eV, against a gap of 0.51 eV in r²SCAN with spin–orbit coupling.", "Within 0.3 eV of their bottom, the conduction bands have minima at a point near k = (0.47, 0, −0.24) (2 valleys) and at a point near k = (0.57, 0.5, −0.28) (2 valleys, 0.24 eV higher). Here k is in the reciprocal axes of the conventional cell. Near the valence band's top the fit misses one of HSE06's own levels by 140 meV. Near the conduction band's bottom the fit misses one of HSE06's own levels by 33 meV, so a valley there may be only the fit's, and the electrons' masses and coefficients may be well off. Valleys with a barrier of under 15 meV between them count as one.", "The undoped crystal's own electrons and holes change the coefficient by 10 μV/K or more up to 10¹⁸ per cm³ at 900 K, and the second set's often at heavier doping and lower temperature too. Those values hang on the gap, and on giving electrons and holes the same relaxation time.", "The undoped values hang on the gap, and the coefficient above all on the assumption that electrons and holes have the same relaxation time. At 900 K they hold only for a perfect crystal, since a real one's defects can outnumber so few carriers. At 300 and 600 K the gap is too wide for the sums to give them.", "The remaining notes are on the crystal's structure and ground state.", "At its size, the gap in r²SCAN is typically 20 to 40% too narrow, by our tests, and can be under half the real one."]}, "run_times": {"this_property": ["r²SCAN+SOC single point with band energies, 12 runs (12 atoms, 5×5×5 k-mesh): from 20 s (bands at 63 k-points) to 57 s (bands at 72 k-points) on 16 vCPUs, summing to 6.7 min.", "Gaussian-process model of a hybrid's correction to the bands, 5 runs: 2 to 11 s each on 4 vCPUs (AMD EPYC), summing to 25 s.", "HSE06+SOC single point with band energies, 8 runs (12 atoms, 3×3×3 k-mesh, light settings): from 58 s to 1.9 min (both of those: bands at 6 k-points) on 16 vCPUs, summing to 9.9 min.", "BoltzTraP2, band interpolation and Boltzmann transport (12 atoms, 13 bands, 583 irreducible k-points): 14 s on 4 vCPUs (AMD EPYC).", "BoltzTraP2, band interpolation and search for valleys (12 atoms, 13 bands, 583 irreducible k-points): 8 s on 4 vCPUs (AMD EPYC).", "Together these used 4.5 vCPU-hours."]}}